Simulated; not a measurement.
{"formula": "CaSnF6", "space_group": "Fm-3m", "property": "lattice thermal conductivity", "of": {"temperature_K": 300}, "method": {"name": "harmonic phonons by finite displacements in r²SCAN", "program": "Our DFT code for the forces and phonopy 4.13 for the interpolation, with our own scripts for the force constants and sums", "known_error": "In our tests of r²SCAN, 11 of 136 crystals with a measured structure had an imaginary mode, and in 7 crystals whose lowest mode was at 20i to 73i cm⁻¹, VASP's lay within 9 cm⁻¹ of it."}, "notes": ["The values leave out spin–orbit coupling.", "The remaining notes are on the crystal's structure and ground state.", "The gap of a halide in r²SCAN is typically 25 to 35% too narrow, by our tests."], "caution": "Some of these results are doubtful; see the notes after them.", "structure": {"cell": {"a": 8.427}, "sites": [["Ca", "4a", 0, 0, 0], ["Sn", "4b", 0.5, 0.5, 0.5], ["F", "24e", 0.2664, 0, 0]], "relaxed_in": "r²SCAN", "starting_structure": "a calculated one from the Materials Project"}, "values": {"conductivity_W_per_m_K": null}, "ground_state": {"method": "r²SCAN", "program": "our DFT code", "energy_above_hull_meV_per_atom": 0, "magnetic_order": "none"}, "notes_on_the_results": {"notes": ["No conductivity was calculated, since the Boltzmann equation needs every phonon to be real.", "There are imaginary modes at 3 of the 8 wavevectors that were calculated. The lowest calculated mode is 23i cm⁻¹ at Γ. It has 100% of its kinetic energy on F. F moves furthest. So the crystal would probably distort at 0 K, unless zero-point motion prevents it. Heat can make such a structure stable, which harmonic phonons can't show."]}, "run_times": {"this_property": ["Our DFT code, r²SCAN single point, 12 runs: from 5 s (8 atoms, 4×4×4 k-mesh) to 14 s (16 atoms, 32 k-points) on 4 vCPUs (AMD EPYC), summing to 2.3 min.", "Our DFT code, r²SCAN single point, 20 runs (32 atoms, 16 k-points): 10 to 17 s each on 16 vCPUs (AMD EPYC), summing to 4.4 min.", "Our DFT code, r²SCAN DFPT permittivity and Born charges with their ground state (8 atoms, 4×4×4 k-mesh, further k-points of its own for the field's response): 10 s on 4 vCPUs (AMD EPYC).", "phonopy, phonon spectrum and thermal properties from given force constants (8 atoms): 3 s on 4 vCPUs (AMD EPYC).", "phonopy, phonon density of states from given force constants (8 atoms): 4 s on 4 vCPUs (AMD EPYC).", "Together these used 81 vCPU-minutes."]}}